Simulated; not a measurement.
{"formula": "Mg2HfCo9", "space_group": "R-3m", "property": "magnetic ground state among collinear orders", "method": {"name": "r²SCAN", "program": "dft", "known_error": "On metals of V to Ni other than oxides and halides in our tests, it told rightly whether a magnet has a net moment or is an antiferromagnet in 82 of 96, made strong magnets' net moments 14% too large on average, and gave moments to 13 of 22 that have no magnetic order. Its competing phases and elements may have used any of our builds. Put on one zero, their energies agreed within 0.13 meV per atom in nine of ten, but about one magnetic run in fifty ended in another state."}, "notes": ["The moments are spins alone, and a site's is that within a sphere whose radius is about 0.4 of its atom's shortest bond.", "A label such as Co1 counts that element's sites, in the structure's order.", "The values with spin–orbit coupling rest on a further run, with no atom moved and the spins started along c. All the others leave it out.", "Moments that are too large can reverse the polarisation's sign, as they do in iron.", "r²SCAN puts the magnetic metals Cr, Fe and Co too low in energy beside many of their compounds, so one that has been made can seem unstable, most of all where that element is among its competing phases.", "In our tests r²SCAN made most magnetic metals' net moments too large, a few by over half. A weak moment can be several times too large, and even a large one may not be real."], "caution": "Some of these results are doubtful; see the notes after them.", "structure": {"cell": {"a": 4.79, "c": 23.43}, "sites": [["Mg", "6c", 0, 0, 0.1442], ["Hf", "3a", 0, 0, 0], ["Co", "3b", 0, 0, 0.5], ["Co", "6c", 0, 0, 0.3339], ["Co", "18h", 0.1651, 0.8349, 0.2498]], "relaxed_in": "r²SCAN", "starting_structure": "a calculated one from the Alexandria database"}, "values": {"magnetic_order": "ferromagnetic", "kind_of_order_is_decided_in_this_method": true, "net_moment_μB_per_formula_unit": 13.8, "magnetisation_T": 1.04, "site_moments_μB": {"Mg": -0.1, "Hf": -0.38, "Co1": 1.81, "Co2": 1.7, "Co3": 1.8}, "spin_polarisation_at_fermi_level_percent": -59, "with_spin_orbit": {"sizes_of_spin_moments_μB": {"Hf": 0.37, "Co": {"from": 1.7, "to": 1.81}}, "net_spin_moment_μB_per_formula_unit": 13.8}, "without_it_on_the_same_k_points": {"sizes_of_spin_moments_μB": {"Hf": 0.38, "Co": {"from": 1.71, "to": 1.81}}, "net_spin_moment_μB_per_formula_unit": 13.81}, "list_of_orders": [{"order": "parallel spins", "energy_meV_per_magnetic_atom": 0}, {"order": "spins opposed in none of the Co3–Co3 pairs at 2.37 Å, half of the Co2–Co3 pairs at 2.40 Å and all of the Co1–Co2 pairs at 3.89 Å", "energy_meV_per_magnetic_atom": 74}, {"order": "spins opposed in none of the Co3–Co3 pairs at 2.37 Å, half of the Co2–Co3 pairs at 2.40 Å and none of the Co1–Co2 pairs at 3.89 Å", "energy_meV_per_magnetic_atom": 84}]}, "ground_state": {"method": "r²SCAN", "program": "dft", "energy_above_hull_meV_per_atom": 52}, "notes_on_the_results": {"notes": ["By their coarse meshes of k-points, the list's energies can be several meV off.", "The polarisation is averaged over about 0.1 eV, and is negative since it favours the minority spin.", "The opposed moments on Hf are too small to count in the order's name, and over 0.5 μB they would make it ferrimagnetic.", "This is the lowest state found from 15 collinear starts. The list's distances and energies, per Co, are from rougher runs with fewer k-points, on the structure relaxed from parallel spins. With the two compared states relaxed and with the full k-points, the best other state lies 67 meV per Co higher. The list leaves out further states, from +102 up."]}}